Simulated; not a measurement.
{"formula": "Cs2Sr(SeO3)2", "space_group": "R-3m", "property": "refractive index and optical absorption", "method": {"name": "r²SCAN by independent particles, moved to HSE06's gap, without excitons, local fields, phonons or spin–orbit coupling", "program": "dft", "known_error": "In our tests on 54 crystals with direct gaps over 1.2 eV, it missed the refractive index measured below the gap by 3% on average, while Abbe numbers were about a quarter too high, and absorption near the edge was often only half the measured."}, "notes": ["Local fields, which are strong in a molecule or a molecular ion, would lower the index most along its bonds, and can halve the birefringence.", "Coordinates of k are in the reciprocal axes of the conventional cell.", "The remaining notes are on the crystal's structure and ground state.", "The gap in r²SCAN is typically 20 to 30% too narrow, by our tests."], "structure": {"cell": {"a": 6.07, "c": 21.164}, "sites": [["Cs", "6c", 0, 0, 0.1994], ["Sr", "3a", 0, 0, 0], ["Se", "6c", 0, 0, 0.3764], ["O", "18h", 0.1474, 0.8526, 0.5908]], "relaxed_in": "r²SCAN", "starting_structure": "a calculated one, made by putting other elements into a structure from the Materials Project or the Crystallography Open Database and relaxing it with the learned potential PET-OMat"}, "values": {"refractive_index_at_long_wavelengths": 1.73, "electronic_permittivity": 2.99, "refractive_index_at_589_nm": 1.75, "refractive_index_at_589_nm_by_polarisation": {"across c": 1.79, "along c": 1.67}, "birefringence_at_long_wavelengths": 0.112, "birefringence_at_589_nm": 0.121, "abbe_number": 42, "onset_of_direct_absorption_at_1_per_μm_eV": 5.85, "onset_above_band_gap_eV": 0.11, "onset_of_direct_absorption_at_10_per_μm_eV": 5.89, "direct_absorption_at_589_nm_per_μm": 0, "efficiency_of_an_ideal_solar_cell_0.5_μm_thick_by_direct_absorption_percent": 0.0}, "ground_state": {"method": "r²SCAN", "program": "dft", "energy_above_hull_meV_per_atom": 2, "magnetic_order": "none"}, "notes_on_the_results": {"notes": ["Every transition is moved up by 0.94 eV, which makes the least direct gap 5.85 eV, as in HSE06. The band gap in HSE06 is 5.74 eV, and without phonons nothing is absorbed between the two.", "The transition across r²SCAN's least direct gap, at a point near k = (0.32, 0.35, 0.38), is weak: its Kane energy 2|p|²/m is 0.52 eV, as a mean over polarisations (0.77 across c and 0.01 along c). The first transition at that point whose mean Kane energy is 1 eV or more lies 2.21 eV higher. But absorption is strong just above that gap, so the transition across the least direct gap doesn't describe the edge.", "Some polarisation reaches 1 per μm at 5.85 eV, and at 5.96 eV all of them do, a spread of 0.10 eV. By axis, it is first reached at 5.85 eV across c and 5.96 eV along c.", "Up to 13 eV, the mean ε₂, smoothed by 0.1 eV, has peaks of 2.6 at 7.0 eV, 2.6 at 7.8 eV, 2.5 at 8.9 eV and 4.6 at 10.8 eV.", "The onsets share the error of HSE06's gap. In our tests on crystals other than halides to which it gave 4 to 6 eV, HSE06 missed 14 measured band gaps by 0.4 eV on average, nearly always too narrow, and 28 edges of absorption by as much, either way."]}, "run_times": {"this_property": ["HSE06 single point with band energies (11 atoms, 25 k-points, bands at 5 k-points): 13 s on 16 vCPUs (AMD EPYC).", "r²SCAN single point with independent-particle optics (11 atoms, 108 k-points, 97 bands, k·p interpolation between the k-points): 22 s on 4 vCPUs (AMD EPYC).", "r²SCAN single point with independent-particle optics (11 atoms, 108 k-points, 1 k-point for the optics, 31 empty bands): 10 s on 4 vCPUs (AMD EPYC).", "Together these used 5.6 vCPU-minutes."]}}